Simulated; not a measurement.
{"series": "Core levels after adsorption of trimethylsilyl compounds, Me3SiX, on Ru(0001), with a quarter layer of O in hcp hollows (2×2)", "what_changes": "the group X", "about": "These values are gathered from the members' own records, and the series may have further members that aren't given here. A pair of members is compared in the methods that have both. The methods disagree on it if two put it in opposite orders, each by more than any stated margin, and it's otherwise too close to tell if one is within that margin. Signs are counted likewise. A percentage is null where the mean size is within the margin. Agreement between methods doesn't show that they're right.", "quantities": [{"quantity": "Si 2p3/2 binding energy from the Fermi level, in eV", "methods_and_checks": ["Plane-wave PAW DFT in VASP 6.6.1, as the difference of total energies with and without a core hole, corrected on a surface for the hole's periodic images. Each functional takes the same structure, which r²SCAN+rVV10 in our DFT code relaxed, mostly from a learned potential's proposal. Each element's binding energies are tied to one measured line, so the functionals' agreement on their size shows little, and it's their changes between members that test them. The runs have a frozen core, and on our test molecules r²SCAN's 2p shifts of Al, Si, P and S were on average 6 to 7% larger than all-electron PySCF's, by up to 0.6 eV, and some metals' were off by as large a share or more. A small shift whose initial- and final-state parts nearly cancel can be off by a larger one. A member with unlike atoms of an element gives the sort that its note names. Unless the quantity names an element, that atom can be of another element from one member to the next, as the one that binds comes first. Outside metals each face has its own zero, its vacuum level, so a change of binding energy between faces includes that of their potentials, and spectra wouldn't show it as it stands. Members can differ in their site and coverage, and their own records have the known errors."], "members": [{"member": "SiHMe3", "note": "2p3/2 of Si in SiHMe3, bonded to H and 3 C; its sort is unchecked against measurements", "r²SCAN": 100.35, "RPBE": 100.34, "PBEsol": 100.28}, {"member": "SiMe4", "note": "2p3/2 of Si in SiMe4, bonded to 4 C; its own record has a doubt; its sort is unchecked against measurements. With a hole in every cell the work function is under 2 eV, so the species probably draws too many electrons.", "r²SCAN": 99.98, "RPBE": 100.05, "PBEsol": 99.94}, {"member": "SiMe3F", "note": "2p3/2 of Si in SiMe3F, bonded to F and 3 C; its own record has a doubt; its sort is unchecked against measurements. With a hole in every cell the work function is under 2 eV, so the species probably draws too many electrons.", "r²SCAN": 101.63, "RPBE": 101.6, "PBEsol": 101.45}, {"member": "SiMe3Cl", "note": "2p3/2 of Si in SiMe3Cl, bonded to 3 C and Cl; its sort is unchecked against measurements", "r²SCAN": 101.22, "RPBE": 101.16, "PBEsol": 101.08}, {"member": "SiMe3(OH)", "note": "2p3/2 of Si in SiMe3(OH), bonded to O and 3 C; its own record has a doubt; its sort is unchecked against measurements. With a hole in every cell the work function is under 2 eV, so the species probably draws too many electrons.", "r²SCAN": 101.11, "RPBE": 101.14, "PBEsol": 101.0}, {"member": "SiMe3(OMe)", "note": "2p3/2 of Si in SiMe3(OMe) (which has no bond to the surface), bonded to O and 3 C; its own record has a doubt; its sort is unchecked against measurements. With a hole in every cell the work function is under 2 eV, so the species probably draws too many electrons.", "r²SCAN": 100.99, "RPBE": 100.98, "PBEsol": 100.88}, {"member": "SiMe3(OEt)", "note": "2p3/2 of Si in SiMe3(OEt) (which has no bond to the surface), bonded to O and 3 C; its own record has a doubt; its sort is unchecked against measurements. With a hole in every cell the work function is under 2 eV, so the species probably draws too many electrons.", "r²SCAN": 100.91, "RPBE": 100.9, "PBEsol": 100.8}, {"member": "SiMe3(NMe2)", "note": "2p3/2 of Si in SiMe3(NMe2), bonded to N and 3 C; its own record has a doubt; its sort is unchecked against measurements. With a hole in every cell the work function is under 2 eV, so the species probably draws too many electrons.", "r²SCAN": 100.66, "RPBE": 100.68, "PBEsol": 100.6}, {"member": "SiMe3(NEt2)", "note": "2p3/2 of Si in SiMe3(NEt2), bonded to N and 3 C; its own record has a doubt; its sort is unchecked against measurements. With a hole in every cell the work function is under 2 eV, so the species probably draws too many electrons.", "r²SCAN": 100.46, "RPBE": 100.5, "PBEsol": 100.42}, {"member": "SiMe3(NC4H8)", "note": "2p3/2 of Si in SiMe3(NC4H8), bonded to N and 3 C; its own record has a doubt; its sort is unchecked against measurements. With a hole in every cell the work function is under 2 eV, so the species probably draws too many electrons.", "r²SCAN": 100.52, "RPBE": 100.55, "PBEsol": 100.46}, {"member": "SiMe3(NHSiMe3)", "note": "2p3/2 of Si in SiMe3(NHSiMe3), bonded to N and 3 C; its own record has a doubt; its sort is unchecked against measurements. With a hole in every cell the work function is under 2 eV, so the species probably draws too many electrons.", "r²SCAN": 100.49, "RPBE": 100.52, "PBEsol": 100.43}], "agreement": {"margin": 0.1, "all methods": {"on_each_member's_sign": {"agree": 11, "disagree": 0}, "on_each_pair's_order": {"agree": 50, "disagree": 0, "too_close_to_tell": 5}}, "RPBE against r²SCAN": {"on_each_member's_sign": {"agree": 11, "disagree": 0}, "on_each_pair's_order": {"agree": 50, "disagree": 0, "too_close_to_tell": 5}, "mean_difference": 0.00909, "mean_absolute_difference_as_percent_of_the_mean_size": 0.0, "mean_absolute_difference_in_changes_between_members_as_percent_of_their_mean_size": 7.8}, "PBEsol against r²SCAN": {"on_each_member's_sign": {"agree": 11, "disagree": 0}, "on_each_pair's_order": {"agree": 50, "disagree": 0, "too_close_to_tell": 5}, "mean_difference": -0.0891, "mean_absolute_difference_as_percent_of_the_mean_size": 0.1, "mean_absolute_difference_in_changes_between_members_as_percent_of_their_mean_size": 9.3}}}, {"quantity": "shift of the named atom's line from the free molecule's, in eV", "methods_and_checks": ["Plane-wave PAW DFT in VASP 6.6.1, as the difference of total energies with and without a core hole, corrected on a surface for the hole's periodic images. Each functional takes the same structure, which r²SCAN+rVV10 in our DFT code relaxed, mostly from a learned potential's proposal. Each element's binding energies are tied to one measured line, so the functionals' agreement on their size shows little, and it's their changes between members that test them. The runs have a frozen core, and on our test molecules r²SCAN's 2p shifts of Al, Si, P and S were on average 6 to 7% larger than all-electron PySCF's, by up to 0.6 eV, and some metals' were off by as large a share or more. A small shift whose initial- and final-state parts nearly cancel can be off by a larger one. A member with unlike atoms of an element gives the sort that its note names. Unless the quantity names an element, that atom can be of another element from one member to the next, as the one that binds comes first. Outside metals each face has its own zero, its vacuum level, so a change of binding energy between faces includes that of their potentials, and spectra wouldn't show it as it stands. Members can differ in their site and coverage, and their own records have the known errors."], "members": [{"member": "SiHMe3", "note": "2p3/2 of Si in SiHMe3, bonded to H and 3 C; counted from free SiHMe3's Si bonded to H and 3 C; its sort is unchecked against measurements", "r²SCAN": -0.41, "RPBE": -0.56, "PBEsol": -0.41}, {"member": "SiMe4", "note": "2p3/2 of Si in SiMe4, bonded to 4 C; counted from free SiMe4's Si bonded to 4 C; its own record has a doubt; its sort is unchecked against measurements. With a hole in every cell the work function is under 2 eV, so the species probably draws too many electrons.", "r²SCAN": -0.51, "RPBE": -0.57, "PBEsol": -0.49}, {"member": "SiMe3F", "note": "2p3/2 of Si in SiMe3F, bonded to F and 3 C; counted from free SiMe3F's Si bonded to F and 3 C; its own record has a doubt; its sort is unchecked against measurements. With a hole in every cell the work function is under 2 eV, so the species probably draws too many electrons.", "r²SCAN": -0.21, "RPBE": -0.32, "PBEsol": -0.27}, {"member": "SiMe3Cl", "note": "2p3/2 of Si in SiMe3Cl, bonded to 3 C and Cl; counted from free SiMe3Cl's Si bonded to 3 C and Cl; its sort is unchecked against measurements", "r²SCAN": -0.49, "RPBE": -0.62, "PBEsol": -0.51}, {"member": "SiMe3(OH)", "note": "2p3/2 of Si in SiMe3(OH), bonded to O and 3 C; counted from free SiMe3(OH)'s Si bonded to O and 3 C; its own record has a doubt; its sort is unchecked against measurements. With a hole in every cell the work function is under 2 eV, so the species probably draws too many electrons.", "r²SCAN": -0.15, "RPBE": -0.23, "PBEsol": -0.15}, {"member": "SiMe3(OMe)", "note": "2p3/2 of Si in SiMe3(OMe) (which has no bond to the surface), bonded to O and 3 C; counted from free SiMe3(OMe)'s Si bonded to O and 3 C; its own record has a doubt; its sort is unchecked against measurements. With a hole in every cell the work function is under 2 eV, so the species probably draws too many electrons.", "r²SCAN": -0.11, "RPBE": -0.22, "PBEsol": -0.12}, {"member": "SiMe3(OEt)", "note": "2p3/2 of Si in SiMe3(OEt) (which has no bond to the surface), bonded to O and 3 C; counted from free SiMe3(OEt)'s Si bonded to O and 3 C; its own record has a doubt; its sort is unchecked against measurements. With a hole in every cell the work function is under 2 eV, so the species probably draws too many electrons.", "r²SCAN": -0.13, "RPBE": -0.23, "PBEsol": -0.13}, {"member": "SiMe3(NMe2)", "note": "2p3/2 of Si in SiMe3(NMe2), bonded to N and 3 C; counted from free SiMe3(NMe2)'s Si bonded to N and 3 C; its own record has a doubt; its sort is unchecked against measurements. With a hole in every cell the work function is under 2 eV, so the species probably draws too many electrons.", "r²SCAN": 0.01, "RPBE": -0.09, "PBEsol": 0.04}, {"member": "SiMe3(NEt2)", "note": "2p3/2 of Si in SiMe3(NEt2), bonded to N and 3 C; counted from free SiMe3(NEt2)'s Si bonded to N and 3 C; its own record has a doubt; its sort is unchecked against measurements. With a hole in every cell the work function is under 2 eV, so the species probably draws too many electrons.", "r²SCAN": -0.08, "RPBE": -0.16, "PBEsol": -0.04}, {"member": "SiMe3(NC4H8)", "note": "2p3/2 of Si in SiMe3(NC4H8), bonded to N and 3 C; counted from free SiMe3(NC4H8)'s Si bonded to N and 3 C; its own record has a doubt; its sort is unchecked against measurements. With a hole in every cell the work function is under 2 eV, so the species probably draws too many electrons.", "r²SCAN": 0.03, "RPBE": -0.06, "PBEsol": 0.06}, {"member": "SiMe3(NHSiMe3)", "note": "2p3/2 of Si in SiMe3(NHSiMe3), bonded to N and 3 C; counted from free SiMe3(NHSiMe3)'s Si bonded to N and 3 C; its own record has a doubt; its sort is unchecked against measurements. With a hole in every cell the work function is under 2 eV, so the species probably draws too many electrons.", "r²SCAN": -0.19, "RPBE": -0.26, "PBEsol": -0.15}], "agreement": {"margin": 0.1, "all methods": {"on_each_member's_sign": {"agree": 8, "disagree": 0, "too_close_to_tell": 3}, "on_each_pair's_order": {"agree": 35, "disagree": 0, "too_close_to_tell": 20}}, "RPBE against r²SCAN": {"on_each_member's_sign": {"agree": 8, "disagree": 0, "too_close_to_tell": 3}, "on_each_pair's_order": {"agree": 35, "disagree": 0, "too_close_to_tell": 20}, "mean_difference": -0.0982, "mean_absolute_difference_as_percent_of_the_mean_size": 46.6, "mean_absolute_difference_in_changes_between_members_as_percent_of_their_mean_size": 14.3}, "PBEsol against r²SCAN": {"on_each_member's_sign": {"agree": 8, "disagree": 0, "too_close_to_tell": 3}, "on_each_pair's_order": {"agree": 36, "disagree": 0, "too_close_to_tell": 19}, "mean_difference": 0.00636, "mean_absolute_difference_as_percent_of_the_mean_size": 10.8, "mean_absolute_difference_in_changes_between_members_as_percent_of_their_mean_size": 15.8}}}, {"quantity": "C 1s binding energy from the Fermi level, in eV", "methods_and_checks": ["Plane-wave PAW DFT in VASP 6.6.1, as the difference of total energies with and without a core hole, corrected on a surface for the hole's periodic images. Each functional takes the same structure, which r²SCAN+rVV10 in our DFT code relaxed, mostly from a learned potential's proposal. Each element's binding energies are tied to one measured line, so the functionals' agreement on their size shows little, and it's their changes between members that test them. The runs have a frozen core, and on our test molecules r²SCAN's 2p shifts of Al, Si, P and S were on average 6 to 7% larger than all-electron PySCF's, by up to 0.6 eV, and some metals' were off by as large a share or more. A small shift whose initial- and final-state parts nearly cancel can be off by a larger one. A member with unlike atoms of an element gives the sort that its note names. Unless the quantity names an element, that atom can be of another element from one member to the next, as the one that binds comes first. Outside metals each face has its own zero, its vacuum level, so a change of binding energy between faces includes that of their potentials, and spectra wouldn't show it as it stands. Members can differ in their site and coverage, and their own records have the known errors."], "members": [{"member": "SiHMe3", "note": "1s of C in SiHMe3, bonded to 3 H and Si; its sort is unchecked against measurements", "r²SCAN": 284.13, "RPBE": 284.22, "PBEsol": 284.09}, {"member": "SiMe4", "note": "1s of C in SiMe4, bonded to 3 H and Si; the mean of 3 at 283.82 and 1 at 283.46 in r²SCAN; its own record has a doubt; its sort is unchecked against measurements. With a hole in every cell the work function is under 2 eV, so the species probably draws too many electrons.", "r²SCAN": 283.73, "RPBE": 283.84, "PBEsol": 283.71}, {"member": "SiMe3F", "note": "1s of C in SiMe3F, bonded to 3 H and Si; its own record has a doubt; its sort is unchecked against measurements. With a hole in every cell the work function is under 2 eV, so the species probably draws too many electrons.", "r²SCAN": 284.36, "RPBE": 284.48, "PBEsol": 284.3}, {"member": "SiMe3Cl", "note": "1s of C in SiMe3Cl, bonded to 3 H and Si; its own record has a doubt; its sort is unchecked against measurements. With a hole in every cell the work function is under 2 eV, so the species probably draws too many electrons.", "r²SCAN": 284.39, "RPBE": 284.49, "PBEsol": 284.34}, {"member": "SiMe3(OH)", "note": "1s of C in SiMe3(OH), bonded to 3 H and Si; its own record has a doubt; its sort is unchecked against measurements. With a hole in every cell the work function is under 2 eV, so the species probably draws too many electrons.", "r²SCAN": 284.02, "RPBE": 284.13, "PBEsol": 283.99}, {"member": "SiMe3(OMe)", "note": "1s of C in SiMe3(OMe) (which has no bond to the surface), bonded to 3 H and Si; the mean of 2 at 284.50 and 1 at 283.82 in r²SCAN; its own record has a doubt; its sort is unchecked against measurements. With a hole in every cell the work function is under 2 eV, so the species probably draws too many electrons.", "r²SCAN": 284.28, "RPBE": 284.36, "PBEsol": 284.25}, {"member": "SiMe3(OEt)", "note": "1s of C in SiMe3(OEt) (which has no bond to the surface), bonded to 3 H and Si; the mean of 2 at 284.43 and 1 at 283.74 in r²SCAN; its own record has a doubt; its sort is unchecked against measurements. With a hole in every cell the work function is under 2 eV, so the species probably draws too many electrons.", "r²SCAN": 284.2, "RPBE": 284.31, "PBEsol": 284.19}, {"member": "SiMe3(NMe2)", "note": "1s of C in SiMe3(NMe2), bonded to 3 H and Si; the mean of 2 at 284.31 and 1 at 283.78 in r²SCAN; its own record has a doubt; its sort is unchecked against measurements. With a hole in every cell the work function is under 2 eV, so the species probably draws too many electrons.", "r²SCAN": 284.13, "RPBE": 284.22, "PBEsol": 284.13}, {"member": "SiMe3(NEt2)", "note": "1s of C in SiMe3(NEt2), bonded to 3 H and Si; the mean of 2 at 284.23 and 1 at 283.59 in r²SCAN; its own record has a doubt; its sort is unchecked against measurements. With a hole in every cell the work function is under 2 eV, so the species probably draws too many electrons.", "r²SCAN": 284.02, "RPBE": 284.11, "PBEsol": 284.03}, {"member": "SiMe3(NC4H8)", "note": "1s of C in SiMe3(NC4H8), bonded to 2 H, N and C; the mean of 1 at 285.46 and 1 at 285.12 in r²SCAN; its own record has a doubt; its sort is unchecked against measurements. With a hole in every cell the work function is under 2 eV, so the species probably draws too many electrons.", "r²SCAN": 285.29, "RPBE": 285.3, "PBEsol": 285.26}, {"member": "SiMe3(NHSiMe3)", "note": "1s of C in SiMe3(NHSiMe3), bonded to 3 H and Si; the mean of 4 at 284.09 and 2 at 283.52 in r²SCAN; its own record has a doubt; its sort is unchecked against measurements. With a hole in every cell the work function is under 2 eV, so the species probably draws too many electrons.", "r²SCAN": 283.9, "RPBE": 284.0, "PBEsol": 283.9}], "agreement": {"margin": 0.1, "all methods": {"on_each_member's_sign": {"agree": 11, "disagree": 0}, "on_each_pair's_order": {"agree": 42, "disagree": 0, "too_close_to_tell": 13}}, "RPBE against r²SCAN": {"on_each_member's_sign": {"agree": 11, "disagree": 0}, "on_each_pair's_order": {"agree": 46, "disagree": 0, "too_close_to_tell": 9}, "mean_difference": 0.0918, "mean_absolute_difference_as_percent_of_the_mean_size": 0.0, "mean_absolute_difference_in_changes_between_members_as_percent_of_their_mean_size": 6.9}, "PBEsol against r²SCAN": {"on_each_member's_sign": {"agree": 11, "disagree": 0}, "on_each_pair's_order": {"agree": 43, "disagree": 0, "too_close_to_tell": 12}, "mean_difference": -0.0236, "mean_absolute_difference_as_percent_of_the_mean_size": 0.0, "mean_absolute_difference_in_changes_between_members_as_percent_of_their_mean_size": 6.3}}}, {"quantity": "shift from the substrate's own line, of a surface atom that the species has changed, in eV", "methods_and_checks": ["Plane-wave PAW DFT in VASP 6.6.1, as the difference of total energies with and without a core hole, corrected on a surface for the hole's periodic images. Each functional takes the same structure, which r²SCAN+rVV10 in our DFT code relaxed, mostly from a learned potential's proposal. Each element's binding energies are tied to one measured line, so the functionals' agreement on their size shows little, and it's their changes between members that test them. The runs have a frozen core, and on our test molecules r²SCAN's 2p shifts of Al, Si, P and S were on average 6 to 7% larger than all-electron PySCF's, by up to 0.6 eV, and some metals' were off by as large a share or more. A small shift whose initial- and final-state parts nearly cancel can be off by a larger one. A member with unlike atoms of an element gives the sort that its note names. Unless the quantity names an element, that atom can be of another element from one member to the next, as the one that binds comes first. Outside metals each face has its own zero, its vacuum level, so a change of binding energy between faces includes that of their potentials, and spectra wouldn't show it as it stands. Members can differ in their site and coverage, and their own records have the known errors."], "members": [{"member": "SiHMe3", "note": "3d5/2 of surface Ru bonded to H and 9 Ru; its sort is unchecked against measurements", "r²SCAN": -0.37, "RPBE": -0.35, "PBEsol": -0.33}, {"member": "SiMe4", "note": "3d5/2 of surface Ru bonded to H and 9 Ru; its sort is unchecked against measurements", "r²SCAN": -0.42, "RPBE": -0.39, "PBEsol": -0.35}, {"member": "SiMe3F", "note": "3d5/2 of surface Ru bonded to 9 Ru, and to F of the species; its sort is unchecked against measurements", "r²SCAN": -0.36, "RPBE": -0.35, "PBEsol": -0.3}, {"member": "SiMe3Cl", "note": "3d5/2 of surface Ru bonded to 9 Ru, and to Cl of the species; its sort is unchecked against measurements", "r²SCAN": -0.39, "RPBE": -0.37, "PBEsol": -0.33}, {"member": "SiMe3(OH)", "note": "3d5/2 of surface Ru bonded to 9 Ru, and to O of the species; its sort is unchecked against measurements", "r²SCAN": -0.3, "RPBE": -0.28, "PBEsol": -0.24}, {"member": "SiMe3(NMe2)", "note": "3d5/2 of surface Ru bonded to H and 9 Ru; its sort is unchecked against measurements", "r²SCAN": -0.44, "RPBE": -0.42, "PBEsol": -0.38}, {"member": "SiMe3(NEt2)", "note": "3d5/2 of surface Ru bonded to H and 9 Ru; its sort is unchecked against measurements", "r²SCAN": -0.45, "RPBE": -0.43, "PBEsol": -0.39}, {"member": "SiMe3(NC4H8)", "note": "3d5/2 of surface Ru bonded to H and 9 Ru; its sort is unchecked against measurements", "r²SCAN": -0.44, "RPBE": -0.42, "PBEsol": -0.39}, {"member": "SiMe3(NHSiMe3)", "note": "3d5/2 of surface Ru bonded to H and 9 Ru; its sort is unchecked against measurements", "r²SCAN": -0.42, "RPBE": -0.4, "PBEsol": -0.36}], "agreement": {"margin": 0.1, "all methods": {"on_each_member's_sign": {"agree": 9, "disagree": 0}, "on_each_pair's_order": {"agree": 5, "disagree": 0, "too_close_to_tell": 31}}, "RPBE against r²SCAN": {"on_each_member's_sign": {"agree": 9, "disagree": 0}, "on_each_pair's_order": {"agree": 5, "disagree": 0, "too_close_to_tell": 31}, "mean_difference": 0.02, "mean_absolute_difference_as_percent_of_the_mean_size": 5.0, "mean_absolute_difference_in_changes_between_members_as_percent_of_their_mean_size": null}, "PBEsol against r²SCAN": {"on_each_member's_sign": {"agree": 9, "disagree": 0}, "on_each_pair's_order": {"agree": 5, "disagree": 0, "too_close_to_tell": 31}, "mean_difference": 0.0578, "mean_absolute_difference_as_percent_of_the_mean_size": 14.5, "mean_absolute_difference_in_changes_between_members_as_percent_of_their_mean_size": null}}}, {"quantity": "O 1s binding energy from the Fermi level, in eV", "methods_and_checks": ["Plane-wave PAW DFT in VASP 6.6.1, as the difference of total energies with and without a core hole, corrected on a surface for the hole's periodic images. Each functional takes the same structure, which r²SCAN+rVV10 in our DFT code relaxed, mostly from a learned potential's proposal. Each element's binding energies are tied to one measured line, so the functionals' agreement on their size shows little, and it's their changes between members that test them. The runs have a frozen core, and on our test molecules r²SCAN's 2p shifts of Al, Si, P and S were on average 6 to 7% larger than all-electron PySCF's, by up to 0.6 eV, and some metals' were off by as large a share or more. A small shift whose initial- and final-state parts nearly cancel can be off by a larger one. A member with unlike atoms of an element gives the sort that its note names. Unless the quantity names an element, that atom can be of another element from one member to the next, as the one that binds comes first. Outside metals each face has its own zero, its vacuum level, so a change of binding energy between faces includes that of their potentials, and spectra wouldn't show it as it stands. Members can differ in their site and coverage, and their own records have the known errors."], "members": [{"member": "SiMe3(OH)", "note": "1s of O in SiMe3(OH), bonded to H and Si, and to Ru of the surface; its sort is unchecked against measurements", "r²SCAN": 532.36, "RPBE": 532.31, "PBEsol": 532.32}, {"member": "SiMe3(OMe)", "note": "1s of O in SiMe3(OMe) (which has no bond to the surface), bonded to C and Si; its sort is unchecked against measurements", "r²SCAN": 531.96, "RPBE": 531.94, "PBEsol": 531.98}, {"member": "SiMe3(OEt)", "note": "1s of O in SiMe3(OEt) (which has no bond to the surface), bonded to C and Si; its sort is unchecked against measurements", "r²SCAN": 531.75, "RPBE": 531.73, "PBEsol": 531.76}], "agreement": {"margin": 0.1, "all methods": {"on_each_member's_sign": {"agree": 3, "disagree": 0}, "on_each_pair's_order": {"agree": 3, "disagree": 0}}, "RPBE against r²SCAN": {"on_each_member's_sign": {"agree": 3, "disagree": 0}, "on_each_pair's_order": {"agree": 3, "disagree": 0}, "mean_difference": -0.03, "mean_absolute_difference_as_percent_of_the_mean_size": 0.0, "mean_absolute_difference_in_changes_between_members_as_percent_of_their_mean_size": 4.9}, "PBEsol against r²SCAN": {"on_each_member's_sign": {"agree": 3, "disagree": 0}, "on_each_pair's_order": {"agree": 3, "disagree": 0}, "mean_difference": -0.00333, "mean_absolute_difference_as_percent_of_the_mean_size": 0.0, "mean_absolute_difference_in_changes_between_members_as_percent_of_their_mean_size": 9.8}}}, {"quantity": "N 1s binding energy from the Fermi level, in eV", "methods_and_checks": ["Plane-wave PAW DFT in VASP 6.6.1, as the difference of total energies with and without a core hole, corrected on a surface for the hole's periodic images. Each functional takes the same structure, which r²SCAN+rVV10 in our DFT code relaxed, mostly from a learned potential's proposal. Each element's binding energies are tied to one measured line, so the functionals' agreement on their size shows little, and it's their changes between members that test them. The runs have a frozen core, and on our test molecules r²SCAN's 2p shifts of Al, Si, P and S were on average 6 to 7% larger than all-electron PySCF's, by up to 0.6 eV, and some metals' were off by as large a share or more. A small shift whose initial- and final-state parts nearly cancel can be off by a larger one. A member with unlike atoms of an element gives the sort that its note names. Unless the quantity names an element, that atom can be of another element from one member to the next, as the one that binds comes first. Outside metals each face has its own zero, its vacuum level, so a change of binding energy between faces includes that of their potentials, and spectra wouldn't show it as it stands. Members can differ in their site and coverage, and their own records have the known errors."], "members": [{"member": "SiMe3(NMe2)", "note": "1s of N in SiMe3(NMe2), bonded to 2 C and Si; its sort is unchecked against measurements", "r²SCAN": 398.36, "RPBE": 398.41, "PBEsol": 398.47}, {"member": "SiMe3(NEt2)", "note": "1s of N in SiMe3(NEt2), bonded to 2 C and Si; its own record has a doubt; its sort is unchecked against measurements. With a hole in every cell the work function is under 2 eV, so the species probably draws too many electrons.", "r²SCAN": 398.02, "RPBE": 398.08, "PBEsol": 398.13}, {"member": "SiMe3(NC4H8)", "note": "1s of N in SiMe3(NC4H8), bonded to 2 C and Si; its sort is unchecked against measurements", "r²SCAN": 398.04, "RPBE": 398.09, "PBEsol": 398.16}, {"member": "SiMe3(NHSiMe3)", "note": "1s of N in SiMe3(NHSiMe3), bonded to H and 2 Si; its sort is unchecked against measurements", "r²SCAN": 397.51, "RPBE": 397.54, "PBEsol": 397.54}], "agreement": {"margin": 0.1, "all methods": {"on_each_member's_sign": {"agree": 4, "disagree": 0}, "on_each_pair's_order": {"agree": 5, "disagree": 0, "too_close_to_tell": 1}}, "RPBE against r²SCAN": {"on_each_member's_sign": {"agree": 4, "disagree": 0}, "on_each_pair's_order": {"agree": 5, "disagree": 0, "too_close_to_tell": 1}, "mean_difference": 0.0475, "mean_absolute_difference_as_percent_of_the_mean_size": 0.0, "mean_absolute_difference_in_changes_between_members_as_percent_of_their_mean_size": 3.5}, "PBEsol against r²SCAN": {"on_each_member's_sign": {"agree": 4, "disagree": 0}, "on_each_pair's_order": {"agree": 5, "disagree": 0, "too_close_to_tell": 1}, "mean_difference": 0.0925, "mean_absolute_difference_as_percent_of_the_mean_size": 0.0, "mean_absolute_difference_in_changes_between_members_as_percent_of_their_mean_size": 10.5}}}]}